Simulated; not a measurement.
{"material": "amorphous Ge₀.₇Hf₀.₃O₂ on monolayer MoTe₂", "family": "amorphous insulators on monolayer channels", "design": {"channel": "MoTe2", "host": "Ge", "guest": "Hf", "share": 0.3, "nitrogen": 0}, "what": "one periodic stack of amorphous Ge₀.₇Hf₀.₃O₂ and monolayer MoTe₂, with two interfaces", "formula": "Hf15Mo12Ge35H8O104Te24", "method": "A stack is periodic, with one perfect trigonal prismatic sheet of 12 formula units between the two faces of a film of the insulator. The film was melted and quenched alone by the learned potential PET-MAD, with every mass set to 25 u, and four hydrogens on each face, which extra anions balance (two H₂O in an oxide). Restraints kept it within 21 Å, the anions apart, and each hydrogen on an anion near its face. That potential, with D3's dispersion, laid the sheet on the film and set the stack's height. Then r²SCAN+rVV10 relaxed its atoms for up to about eight steps at Γ, and r²SCAN at one other k-point lined up the sheet and the film's middle by the potentials at their atoms. The insulator's edges are medians over 6 cells of the glass alone, which PET-MAD quenched and r²SCAN relaxed. They are from PBE0 with 1/ε∞ of exact exchange, in one snapshot of PET-MAD's zero-point and 300 K vibrations. The sheet is cut from the 2H crystal, as r²SCAN+rVV10 relaxes that. Its edges are the free sheet's in HSE06, each moved as spin–orbit coupling moves r²SCAN's. The code is our DFT code, but for the crystal, the spin–orbit shifts and the glass's ε∞, which are VASP's.", "check_against_measurements": {"summary": "This method failed its check, against 20 barriers for holes by photoemission on MoS₂ and WS₂ of one or more layers. A change of insulator was 1.31 eV off (root mean square), where 0.5 was allowed and predicting no change gives 1.28. The values were 1.0 eV off, and the worst, one each of TiO₂ and ZnO, 2.5 eV. Three changes of channel on silica were 0.95 eV off, against 0.57. Six conduction edges by internal photoemission were from 0.4 eV too low to 1.4 eV too high. These figures are from before hydrogen was tethered to the anions in the melt. The channel's gap, which the barrier for electrons subtracts, is unchecked, as are the density, the permittivity and the bonds.", "properties": {}}, "caveats": ["The barriers rest on the dipoles of the film's faces, which the potential and the assumed amount of hydrogen set, and the standard errors leave that out. The potential feels no long-range field, and nothing keeps a film unpolarised. So a stack's barriers are for the film's middle, between faces whose own can differ by 2 eV. An insulator that is grown on a sheet may meet it quite differently, and its screening of the sheet's gap isn't included.", "A stack has a gap if r²SCAN gives it over 0.3 eV at its one k-point. The others are averaged in, and the mean is unsound if they are the majority.", "By our own rule, a cell is partly crystallised if its cations' strongest Bragg peak is over half a perfect crystal's. Glassy ones have 0.15 to 0.4 of it, and some lie between.", "The hybrid's gaps of these glasses can miss those of real films by about 2 eV either way. Silica's is 9.9 eV against a measured 8.9 (Afanas'ev and Stesmans, 2000).", "The quick quench leaves defects in some films, such as molecules of water, or silicon with under four anions."], "this_stack": {"electron_barrier_ev": 0.84, "hole_barrier_ev": 4.371, "r2scan_gap_at_one_k_point_ev": 1.529}, "mean_of_all_stacks": {"electron_barrier_ev": 0.356, "hole_barrier_ev": 4.856, "percent_with_a_gap": 93.75}, "partly_crystallised": false, "strongest_bragg_peak_of_the_cations": 0.16, "closest_pair_across_without_hydrogen": {"atoms": "Te–O", "angstrom": 3.15}, "hydrogens_on_no_anion": 0, "oxygens_with_two_or_more_hydrogens": 1, "quench_ps": 14.4, "structure_from_learned_potential": {"lattice_angstrom": [[12.271, 0.0, 0.0], [-6.135, 10.627, 0.0], [0.0, 0.0, 27.116]], "sites_fractional": [["Mo", 0.1687, 0.6748, 0.0647], ["Te", 0.8366, 0.3415, 0.998], ["Te", 0.8359, 0.3431, 0.1297], ["Mo", 0.3353, 0.0088, 0.065], ["Te", 0.0035, 0.6757, 0.9977], ["Te", 0.002, 0.6754, 0.1306], ["Mo", 0.1693, 0.1745, 0.066], ["Te", 0.8366, 0.843, 0.998], ["Te", 0.8364, 0.8417, 0.1308], ["Mo", 0.3361, 0.5093, 0.0652], ["Te", 0.0039, 0.1758, 0.9998], ["Te", 0.0018, 0.1749, 0.1315], ["Mo", 0.5027, 0.8421, 0.0649], ["Te", 0.1697, 0.5085, 0.9983], ["Te", 0.1694, 0.509, 0.1314], ["Mo", 0.5034, 0.3424, 0.0649], ["Te", 0.1698, 0.0095, 0.9984], ["Te", 0.1682, 0.0062, 0.1311], ["Mo", 0.6697, 0.6761, 0.0643], ["Te", 0.3351, 0.3412, 0.9998], ["Te", 0.3372, 0.3427, 0.1314], ["Mo", 0.836, 0.0088, 0.0649], ["Te", 0.5015, 0.675, 0.9984], ["Te", 0.5038, 0.6758, 0.131], ["Mo", 0.6691, 0.175, 0.0643], ["Te", 0.3355, 0.8427, 0.999], ["Te", 0.3353, 0.8415, 0.1309], ["Mo", 0.8364, 0.5097, 0.0639], ["Te", 0.5019, 0.1748, 0.9985], ["Te", 0.503, 0.1755, 0.131], ["Mo", 0.003, 0.842, 0.0642], ["Te", 0.6687, 0.5085, 0.998], ["Te", 0.6705, 0.51, 0.1304], ["Mo", 0.0034, 0.3425, 0.0649], ["Te", 0.6694, 0.0083, 0.9983], ["Te", 0.6692, 0.0088, 0.1309], ["O", 0.2276, 0.3473, 0.3592], ["O", 0.1579, 0.4232, 0.7239], ["Ge", 0.1129, 0.3125, 0.4075], ["O", 0.7162, 0.726, 0.4395], ["Ge", 0.292, 0.2566, 0.3408], ["Ge", 0.0736, 0.0799, 0.2721], ["O", 0.8885, 0.8536, 0.3485], ["Hf", 0.8591, 0.5252, 0.3475], ["O", 0.5506, 0.963, 0.6492], ["O", 0.0134, 0.4961, 0.4982], ["O", 0.2366, 0.0963, 0.6761], ["O", 0.2877, 0.6777, 0.3385], ["Ge", 0.0453, 0.0572, 0.4642], ["O", 0.413, 0.1114, 0.616], ["O", 0.6137, 0.2435, 0.7893], ["Ge", 0.9581, 0.7693, 0.6868], ["O", 0.1216, 0.8417, 0.331], ["Ge", 0.4755, 0.4016, 0.7336], ["O", 0.6065, 0.2523, 0.4089], ["O", 0.4871, 0.9013, 0.7409], ["O", 0.6748, 0.2665, 0.6446], ["Ge", 0.6611, 0.5837, 0.4725], ["O", 0.2987, 0.9524, 0.4137], ["O", 0.861, 0.2389, 0.4701], ["Ge", 0.5631, 0.6857, 0.6245], ["O", 0.2943, 0.8941, 0.6854], ["Hf", 0.4509, 0.9597, 0.4511], ["O", 0.9946, 0.9202, 0.7063], ["O", 0.3175, 0.7603, 0.4384], ["Ge", 0.7055, 0.0484, 0.6744], ["Ge", 0.6385, 0.2649, 0.7087], ["O", 0.9877, 0.1493, 0.8879], ["O", 0.7353, 0.1147, 0.3454], ["O", 0.9576, 0.2638, 0.3808], ["Hf", 0.5661, 0.9478, 0.5721], ["O", 0.3867, 0.244, 0.3855], ["O", 0.1135, 0.0224, 0.8531], ["O", 0.0715, 0.4149, 0.2963], ["Ge", 0.354, 0.0575, 0.6745], ["Ge", 0.0616, 0.3956, 0.6122], ["O", 0.2461, 0.7434, 0.794], ["O", 0.1628, 0.8344, 0.8712], ["Hf", 0.2322, 0.5701, 0.7727], ["O", 0.9585, 0.3579, 0.6604], ["O", 0.3787, 0.8067, 0.5974], ["O", 0.8104, 0.5784, 0.5894], ["O", 0.8007, 0.3921, 0.7374], ["O", 0.7829, 0.2162, 0.2467], ["Ge", 0.1928, 0.7936, 0.7364], ["Ge", 0.5449, 0.3477, 0.3972], ["O", 0.4743, 0.1236, 0.7193], ["O", 0.0128, 0.7882, 0.6262], ["O", 0.806, 0.678, 0.7085], ["O", 0.4948, 0.8553, 0.5015], ["O", 0.0499, 0.5995, 0.35], ["O", 0.0017, 0.0382, 0.6141], ["O", 0.3354, 0.3331, 0.8857], ["O", 0.5809, 0.3718, 0.704], ["O", 0.0872, 0.1516, 0.4127], ["O", 0.4625, 0.6506, 0.4333], ["O", 0.4275, 0.9778, 0.8388], ["Ge", 0.0947, 0.8857, 0.825], ["Ge", 0.0777, 0.0539, 0.6701], ["O", 0.0334, 0.706, 0.7213], ["Ge", 0.8169, 0.058, 0.774], ["O", 0.8578, 0.4426, 0.4171], ["O", 0.1944, 0.9191, 0.7731], ["O", 0.7215, 0.9976, 0.5278], ["O", 0.9809, 0.3014, 0.5617], ["O", 0.5933, 0.7679, 0.6821], ["O", 0.4104, 0.6638, 0.74], ["Hf", 0.777, 0.677, 0.7797], ["Ge", 0.6487, 0.5124, 0.5774], ["O", 0.0861, 0.1829, 0.7012], ["O", 0.5952, 0.5771, 0.5306], ["O", 0.3614, 0.3878, 0.6922], ["O", 0.0299, 0.7479, 0.5233], ["Ge", 0.8601, 0.7896, 0.4077], ["O", 0.6502, 0.0829, 0.4444], ["O", 0.8804, 0.652, 0.2941], ["O", 0.6358, 0.8289, 0.3385], ["O", 0.308, 0.4991, 0.8189], ["O", 0.1831, 0.3625, 0.6246], ["Ge", 0.2961, 0.8335, 0.8493], ["O", 0.1583, 0.481, 0.4018], ["Hf", 0.8485, 0.9723, 0.5728], ["O", 0.5072, 0.8964, 0.3864], ["Ge", 0.7486, 0.3884, 0.8009], ["O", 0.6888, 0.0329, 0.8098], ["O", 0.8466, 0.3815, 0.8459], ["O", 0.1432, 0.5594, 0.5989], ["O", 0.6987, 0.1523, 0.7188], ["Hf", 0.77, 0.2558, 0.4031], ["Ge", 0.567, 0.2163, 0.5961], ["O", 0.3958, 0.6238, 0.63], ["Ge", 0.9771, 0.8137, 0.3077], ["O", 0.8703, 0.6509, 0.4006], ["Hf", 0.9159, 0.2475, 0.3093], ["O", 0.6326, 0.4479, 0.3448], ["O", 0.7832, 0.9802, 0.4193], ["Ge", 0.3942, 0.7026, 0.4762], ["Ge", 0.9253, 0.7321, 0.5716], ["Ge", 0.0048, 0.3523, 0.5009], ["O", 0.7838, 0.5617, 0.4921], ["O", 0.5927, 0.5628, 0.628], ["O", 0.8163, 0.3482, 0.3303], ["O", 0.6357, 0.8165, 0.5862], ["O", 0.9168, 0.2208, 0.7722], ["Ge", 0.5654, 0.7015, 0.7426], ["O", 0.4077, 0.33, 0.7895], ["Ge", 0.0411, 0.1074, 0.8349], ["O", 0.1691, 0.1705, 0.2223], ["O", 0.1651, 0.0543, 0.4972], ["Ge", 0.7822, 0.0667, 0.4718], ["O", 0.573, 0.5623, 0.7481], ["O", 0.7795, 0.9926, 0.7141], ["Hf", 0.2069, 0.7852, 0.3771], ["O", 0.3199, 0.5992, 0.5248], ["O", 0.9291, 0.0612, 0.502], ["Ge", 0.1428, 0.5256, 0.3429], ["O", 0.9873, 0.8959, 0.4445], ["O", 0.3248, 0.7357, 0.8883], ["O", 0.0488, 0.4985, 0.7841], ["O", 0.3988, 0.3361, 0.2905], ["O", 0.1824, 0.1081, 0.3194], ["Ge", 0.2027, 0.3356, 0.6863], ["O", 0.0028, 0.9183, 0.2584], ["O", 0.9386, 0.7773, 0.8134], ["O", 0.5478, 0.4518, 0.4407], ["O", 0.7694, 0.0578, 0.6162], ["Hf", 0.5489, 0.0496, 0.7832], ["Hf", 0.1768, 0.9033, 0.4808], ["Ge", 0.3021, 0.3559, 0.8249], ["Hf", 0.4108, 0.7945, 0.6834], ["Ge", 0.3017, 0.6453, 0.584], ["O", 0.8522, 0.8178, 0.557], ["O", 0.7219, 0.5117, 0.8102], ["O", 0.6285, 0.5406, 0.2506], ["O", 0.5744, 0.3499, 0.5683], ["Hf", 0.9591, 0.3679, 0.7337], ["O", 0.6846, 0.7772, 0.7851], ["Ge", 0.6726, 0.9641, 0.3721], ["O", 0.5911, 0.1172, 0.5572], ["O", 0.3406, 0.9533, 0.5069], ["O", 0.1198, 0.3294, 0.4735], ["O", 0.1521, 0.2432, 0.805], ["O", 0.4827, 0.5732, 0.3302], ["O", 0.9657, 0.129, 0.2838], ["Hf", 0.4635, 0.7041, 0.3642], ["O", 0.096, 0.7424, 0.435], ["Hf", 0.9451, 0.5917, 0.4656], ["Ge", 0.5355, 0.4813, 0.303], ["O", 0.9124, 0.0043, 0.7995], ["O", 0.2316, 0.6798, 0.7084], ["H", 0.7169, 0.5916, 0.2601], ["H", 0.7286, 0.2433, 0.2615], ["H", 0.2536, 0.2237, 0.2348], ["H", 0.8068, 0.2562, 0.2143], ["H", 0.9511, 0.2001, 0.8788], ["H", 0.9332, 0.4351, 0.8343], ["H", 0.4077, 0.7476, 0.8828], ["H", 0.3728, 0.2803, 0.885]]}, "structure_after_r2scan": {"lattice_angstrom": [[12.271, 0.0, 0.0], [-6.135, 10.627, 0.0], [0.0, 0.0, 27.116]], "sites_fractional": [["Mo", 0.2275, 0.7456, 0.061], ["Te", 0.8959, 0.4132, 0.9947], ["Te", 0.894, 0.4115, 0.1265], ["Mo", 0.3969, 0.0798, 0.0603], ["Te", 0.0612, 0.7449, 0.9941], ["Te", 0.0616, 0.7466, 0.1274], ["Mo", 0.2286, 0.2469, 0.0618], ["Te", 0.8957, 0.9127, 0.9936], ["Te", 0.8965, 0.9144, 0.1267], ["Mo", 0.3953, 0.5794, 0.0623], ["Te", 0.0647, 0.2489, 0.9946], ["Te", 0.0599, 0.2461, 0.1272], ["Mo", 0.5612, 0.9119, 0.0603], ["Te", 0.2287, 0.5783, 0.9954], ["Te", 0.228, 0.5797, 0.128], ["Mo", 0.5631, 0.4138, 0.0619], ["Te", 0.2289, 0.0807, 0.9947], ["Te", 0.2299, 0.0778, 0.1262], ["Mo", 0.7292, 0.7471, 0.0607], ["Te", 0.3964, 0.4142, 0.996], ["Te", 0.3951, 0.412, 0.1287], ["Mo", 0.8964, 0.0802, 0.0598], ["Te", 0.5603, 0.7441, 0.9947], ["Te", 0.5631, 0.7474, 0.1275], ["Mo", 0.7275, 0.2448, 0.0601], ["Te", 0.394, 0.9119, 0.9943], ["Te", 0.3955, 0.9127, 0.1268], ["Mo", 0.8951, 0.5802, 0.0611], ["Te", 0.5623, 0.248, 0.9942], ["Te", 0.5626, 0.2454, 0.1271], ["Mo", 0.0618, 0.9118, 0.0604], ["Te", 0.7284, 0.5794, 0.9947], ["Te", 0.7301, 0.5819, 0.1277], ["Mo", 0.0622, 0.413, 0.0613], ["Te", 0.7285, 0.0789, 0.9935], ["Te", 0.7287, 0.0779, 0.1258], ["O", 0.2109, 0.3305, 0.3595], ["O", 0.1487, 0.4094, 0.7246], ["Ge", 0.0962, 0.2963, 0.4074], ["O", 0.7005, 0.7095, 0.4421], ["Ge", 0.2773, 0.2416, 0.3406], ["Ge", 0.055, 0.0657, 0.2736], ["O", 0.8697, 0.8368, 0.351], ["Hf", 0.8411, 0.5092, 0.349], ["O", 0.5389, 0.9468, 0.6503], ["O", 0.9986, 0.4788, 0.4996], ["O", 0.2258, 0.0834, 0.6753], ["O", 0.2722, 0.6631, 0.3395], ["Ge", 0.0314, 0.0427, 0.4644], ["O", 0.4022, 0.0935, 0.617], ["O", 0.604, 0.2302, 0.7881], ["Ge", 0.9483, 0.7551, 0.6888], ["O", 0.1025, 0.8263, 0.3342], ["Ge", 0.4663, 0.3855, 0.735], ["O", 0.59, 0.2357, 0.41], ["O", 0.4724, 0.886, 0.7421], ["O", 0.6633, 0.2481, 0.6458], ["Ge", 0.6456, 0.5668, 0.4748], ["O", 0.2836, 0.9356, 0.415], ["O", 0.8468, 0.2229, 0.4715], ["Ge", 0.5507, 0.6684, 0.6257], ["O", 0.281, 0.878, 0.6859], ["Hf", 0.4361, 0.9452, 0.4524], ["O", 0.9853, 0.9067, 0.7073], ["O", 0.302, 0.7446, 0.4395], ["Ge", 0.6945, 0.0338, 0.6749], ["Ge", 0.6281, 0.2496, 0.7101], ["O", 0.9814, 0.1433, 0.8848], ["O", 0.7197, 0.0988, 0.3464], ["O", 0.9417, 0.251, 0.3813], ["Hf", 0.5523, 0.9305, 0.5735], ["O", 0.37, 0.2294, 0.3868], ["O", 0.1018, 0.008, 0.8538], ["O", 0.0575, 0.3999, 0.2979], ["Ge", 0.3414, 0.0414, 0.6755], ["Ge", 0.0497, 0.3771, 0.6137], ["O", 0.2327, 0.727, 0.7951], ["O", 0.1545, 0.8214, 0.8714], ["Hf", 0.222, 0.5534, 0.7755], ["O", 0.9459, 0.337, 0.6617], ["O", 0.3658, 0.7879, 0.5992], ["O", 0.7992, 0.5614, 0.591], ["O", 0.7922, 0.3766, 0.7377], ["O", 0.7987, 0.2421, 0.2412], ["Ge", 0.1821, 0.7776, 0.7378], ["Ge", 0.5283, 0.3317, 0.3988], ["O", 0.4623, 0.108, 0.7199], ["O", 0.001, 0.7737, 0.6276], ["O", 0.7961, 0.6662, 0.7106], ["O", 0.4788, 0.839, 0.5027], ["O", 0.0331, 0.5831, 0.3521], ["O", 0.9885, 0.0194, 0.6143], ["O", 0.3027, 0.2979, 0.8861], ["O", 0.57, 0.3557, 0.7037], ["O", 0.0679, 0.1342, 0.4124], ["O", 0.4483, 0.6358, 0.4346], ["O", 0.4167, 0.9647, 0.8393], ["Ge", 0.0862, 0.8726, 0.8258], ["Ge", 0.0661, 0.0388, 0.6702], ["O", 0.0226, 0.6897, 0.7221], ["Ge", 0.8032, 0.0381, 0.7746], ["O", 0.8412, 0.4267, 0.4188], ["O", 0.1833, 0.9048, 0.773], ["O", 0.7063, 0.9786, 0.5286], ["O", 0.9702, 0.2842, 0.5626], ["O", 0.5789, 0.7499, 0.6833], ["O", 0.399, 0.6482, 0.742], ["Hf", 0.7673, 0.6651, 0.7816], ["Ge", 0.6374, 0.496, 0.5793], ["O", 0.0717, 0.1679, 0.7], ["O", 0.5809, 0.5596, 0.5333], ["O", 0.3511, 0.3718, 0.6939], ["O", 0.0154, 0.7317, 0.5247], ["Ge", 0.8438, 0.7729, 0.4098], ["O", 0.6355, 0.0682, 0.4465], ["O", 0.8652, 0.6372, 0.2966], ["O", 0.6201, 0.812, 0.3397], ["O", 0.2936, 0.4736, 0.8186], ["O", 0.1735, 0.3475, 0.6256], ["Ge", 0.2875, 0.8187, 0.8503], ["O", 0.1443, 0.4659, 0.4027], ["Hf", 0.8356, 0.9557, 0.5732], ["O", 0.4938, 0.8814, 0.3884], ["Ge", 0.7397, 0.3743, 0.801], ["O", 0.6757, 0.0157, 0.8101], ["O", 0.8337, 0.362, 0.8461], ["O", 0.1302, 0.5411, 0.6006], ["O", 0.6873, 0.136, 0.7197], ["Hf", 0.7548, 0.2405, 0.404], ["Ge", 0.556, 0.1996, 0.5974], ["O", 0.3834, 0.603, 0.6301], ["Ge", 0.9594, 0.7992, 0.3096], ["O", 0.8557, 0.6353, 0.4029], ["Hf", 0.899, 0.2347, 0.3091], ["O", 0.6194, 0.4354, 0.3478], ["O", 0.7667, 0.9638, 0.4205], ["Ge", 0.3785, 0.6867, 0.4772], ["Ge", 0.9124, 0.7159, 0.5735], ["Ge", 0.9914, 0.3355, 0.5019], ["O", 0.7691, 0.5454, 0.4941], ["O", 0.5847, 0.5485, 0.6303], ["O", 0.7999, 0.3328, 0.3321], ["O", 0.6223, 0.7999, 0.5876], ["O", 0.9048, 0.2015, 0.7736], ["Ge", 0.5534, 0.6844, 0.744], ["O", 0.4024, 0.3137, 0.7911], ["Ge", 0.0295, 0.0919, 0.8333], ["O", 0.1399, 0.1618, 0.2238], ["O", 0.153, 0.0412, 0.4965], ["Ge", 0.7669, 0.0508, 0.473], ["O", 0.5626, 0.5466, 0.7489], ["O", 0.7661, 0.9752, 0.7144], ["Hf", 0.1899, 0.7687, 0.3783], ["O", 0.3043, 0.5828, 0.5256], ["O", 0.9152, 0.0452, 0.5027], ["Ge", 0.1273, 0.5109, 0.3441], ["O", 0.9717, 0.8799, 0.4462], ["O", 0.3198, 0.7152, 0.8831], ["O", 0.038, 0.4792, 0.7858], ["O", 0.3874, 0.322, 0.2923], ["O", 0.1685, 0.0931, 0.319], ["Ge", 0.1928, 0.3205, 0.6875], ["O", 0.9851, 0.9034, 0.2609], ["O", 0.9303, 0.7626, 0.8139], ["O", 0.5322, 0.4343, 0.4435], ["O", 0.7578, 0.0416, 0.6166], ["Hf", 0.5371, 0.0348, 0.784], ["Hf", 0.162, 0.8875, 0.4818], ["Ge", 0.288, 0.3305, 0.8246], ["Hf", 0.3991, 0.7783, 0.6851], ["Ge", 0.2887, 0.6266, 0.5856], ["O", 0.8371, 0.7992, 0.5586], ["O", 0.7139, 0.498, 0.81], ["O", 0.6123, 0.5239, 0.2518], ["O", 0.5639, 0.3337, 0.5699], ["Hf", 0.9492, 0.3492, 0.7352], ["O", 0.6726, 0.7632, 0.7861], ["Ge", 0.6584, 0.9482, 0.3727], ["O", 0.5796, 0.101, 0.5579], ["O", 0.3254, 0.9374, 0.5083], ["O", 0.1051, 0.3125, 0.4736], ["O", 0.1439, 0.2178, 0.7991], ["O", 0.468, 0.557, 0.3332], ["O", 0.9455, 0.1115, 0.2874], ["Hf", 0.4474, 0.6879, 0.3654], ["O", 0.0811, 0.7255, 0.4367], ["Hf", 0.9302, 0.5749, 0.4672], ["Ge", 0.5222, 0.4673, 0.3047], ["O", 0.8987, 0.9841, 0.7996], ["O", 0.2211, 0.664, 0.7099], ["H", 0.7008, 0.5803, 0.2597], ["H", 0.742, 0.2736, 0.248], ["H", 0.2277, 0.1859, 0.2264], ["H", 0.8288, 0.2666, 0.2076], ["H", 0.9314, 0.1806, 0.875], ["H", 0.9217, 0.4162, 0.836], ["H", 0.4012, 0.7557, 0.8992], ["H", 0.31, 0.2231, 0.8885]]}, "definitions": "The barrier for holes is the channel's valence edge less the insulator's, and that for electrons is the insulator's conduction edge less the channel's. By our own rule, the glass's valence edge passes over one filled level for every 20 anions, which in oxides usually puts it 0.2 to 0.7 eV under the highest, and with nitrogen can put it further. Its conduction edge passes over up to as many empty levels that are spread over fewer than ten atoms.", "run_times": ["r²SCAN and HSE06 on the channel in our DFT code, 2 runs (3 to 12 atoms): 17 to 235 s each on 16 vCPUs (AMD EPYC, Intel Xeon).", "melt, quench and vibrations of the glass with PET-MAD, 6 runs (111 atoms): 2,242 to 2,909 s each on 4 vCPUs (AMD EPYC).", "r²SCAN relaxation of the glass in our DFT code, 6 runs (111 atoms): 162 to 898 s each on 16 vCPUs (AMD EPYC).", "levels of the glass in our DFT code, once with HSE06 and twice with dielectric-dependent PBE0, 6 runs (111 atoms): 508 to 974 s each on 16 vCPUs (AMD EPYC).", "melt and quench of the film with PET-MAD, 16 runs (162 atoms): 1,627 to 1,963 s each on 4 vCPUs (AMD EPYC, Intel Xeon).", "relaxation of the sheet on the film with PET-MAD and D3, 16 runs (198 atoms): 439 to 811 s each on 4 vCPUs (AMD EPYC, Intel Xeon).", "r²SCAN+rVV10 relaxation of the stack in our DFT code, 16 runs (198 atoms): 137 to 409 s each on 16 vCPUs (AMD EPYC)."]}